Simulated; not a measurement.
{"subject": "A step of wet etching: the Si–Ge bond of SiH₃–GeH₃, attacked in water by H₂O₂ with F⁻, as an oxidant, with 3 further water molecules", "context": "The cluster is a free molecule that stands for one site of SiGe, with no lattice to hold it. The etchant is met in buffered HF with H₂O₂. Clusters and etchants are crossed systematically, so this needn't be a workable etch, and one step's rate isn't a film's etch rate.", "cluster_smiles": "[SiH3:1][GeH3:2]", "etchant_smiles": "[OH:3][OH:4].[F-]", "numbered_atoms": "1 is the centre, 2 leaves it, and 3 or an atom like it attacks, and parts from 4. Protons on N, O, S and halogens are free to move, so the names are of the starting forms.", "total_charge": -1, "method": {"search": "A learned potential (OrbMol-v2), with a correction for the solvent that we fitted to DFT, searched at random for the complexes, intermediates and saddles, with protons passing directly or by way of the other molecules. It kept only paths on which the named etchant breaks the named bond, though a water may bind the centre too, and which leave the cluster's other bonds whole. So an attack by another of the molecules, on another bond or on a capping group may be faster. Most of that search ran on a quicker network that we taught to copy the potential, which then refined the lowest. All structures are closed shells, so no path by way of radicals, or of the solid's own electrons and holes, was searched.", "structures_and_vibrations": "B3LYP-D4 in PySCF, in a C-PCM continuum of water with SMD's radii (but at least 2 Å for metals), then converged the lowest candidates, followed each saddle downhill to both its ends by relaxations in short steps, and gave the vibrations, by differences of its forces. Its basis is def2-SVP on H to F, and def2-TZVP on heavier atoms without the main groups' f functions, with diffuse functions on N, chalcogens and halogens. Every structure, vibration and energy here is from DFT or beyond. ", "energies": "Final energies are single points by PySCF, in the def2-TZVPD basis with density fitting, in SMD's continuum of water at 25 °C, with SMD18's radii for Br and I and at least 2 Å for each metal. Elements past Kr have def2's scalar-relativistic core potentials, and there is no other relativity, no spin–orbit coupling and no counterpoise correction. The second continuum is C-PCM, with 1.2 times the van der Waals radii (1.32 Å for H, and at least 2.4 Å for metals) and no surface tensions. The values in a vacuum are on the same structures. There most ions with two or more negative charges don't bind their last electrons, which only the basis holds in. CCSD(T) is a composite estimate of its basis limit in a vacuum, with ωB97M-V's solvation energy added: Hartree–Fock in quadruple zeta, MP2's correlation extrapolated from triple and quadruple zeta (both by PySCF), and Psi4's DLPNO-CCSD(T) less its local MP2 in triple zeta, with its normal cut-offs, but for a tight one on pairs and looser ones on triples. The bases are jun-cc-pV(n+d)Z for H, B to F and Al to Cl, cc-pwCVnZ for the d block, and aug-cc-pwCVnZ less its highest diffuse shell for the heavier p block, with core potentials from Cu on. The d block's outer cores and the heavier p block's d shells are correlated, and other cores are frozen. On 14 small reactions of ours, the local approximation was 0.014 eV (0.6% of their mean size) from canonical CCSD(T) on average, and at most 0.04 eV (3%), and bound every complex a little too weakly.", "charges_and_bond_orders": "Charges, Wiberg's bond orders (both in intrinsic atomic orbitals) and frontier levels are ωB97M-V's in SMD. Atoms are numbered by their lines in that point's own structure, and angles are in degrees.", "free_energies": "A free energy adds to each method's energy the zero-point and thermal terms of a rigid rotor and harmonic oscillator, with Grimme's free-rotor entropy for soft modes, at 1 mol/L. Each state is the lowest arrangement that was found for it, with no symmetry number or entropy of conformers, so values are for one bond. Changes of conformer and of hydrogen bonds, the moves of protons away from an intermediate's centre or within the reactants' and products' complexes, and a metal's uptake of water are all taken to be fast.", "barriers_and_rates": "The barrier is the largest rise in free energy along the path, from the separate reactants, their complex, or any intermediate that is reached before that rise's top. B3LYP-D4, with estimated thermal terms, judges which minima off the path are so reached. But where such a minimum seemed deep enough to raise the barrier, and its way in lay within about 30 kJ/mol of that top, ωB97M-V at 25 °C settles it for all methods. Every method's barrier is along the path that is lowest by ωB97M-V, which needn't be its own lowest. Rates are Eyring's, with no tunnelling or recrossing. The continuum is that of pure water at 25 °C at every temperature, which is a rough stand-in for a hot or concentrated bath, and its own entropy is counted in the energy. Bringing molecules together costs a gas's entropy here, so a barrier from the separate reactants probably grows too fast with temperature, by roughly 15 kJ/mol in 100 K, and these rates give no reliable activation energy."}, "known_errors": "These calculations missed their check against measurements, in every method. On 31 measured rates of molecules in water, ωB97M-V's barriers are 13 kJ/mol (17%) off on average, which is over a hundredfold in rate. It orders 49 of 53 clearly different pairs of molecules' rates rightly, but its differences are about as far off as the measured ones are large. Against 19 etch rates of Si, Ge and their compounds, each taken as one site's barrier, it's 27 kJ/mol (30%) off, and orders only 16 of 21 clear pairs rightly, so it doesn't predict selectivities. Its 22 activation energies are 30 kJ/mol (51%) too low on average. No molecule tested an oxidation, fluoride's attack on Si, or any bond of Si or Ge but Si–O, and nothing tested HfO₂, ZrO₂, a low-k film or any III–V compound but AlN. For bonds of Ge, ωB97M-V rightly makes SiGe slower than Si in TMAH, but with a barrier 40 kJ/mol (46%) too high. That of Ge in H₂O₂ is 57 (83%) too high, which wrongly makes it slower than Si there, though it really etches far faster. In our oxidations by peroxides, ωB97M-V is on average 14 kJ/mol (about 12% of the barrier) above CCSD(T) at 100 highest saddles whose O–O is over 1.7 Å, by up to 49, but on average level with it at 292 shorter ones. So a barrier with a long O–O is probably too high, and its choice between two mechanisms with unlike O–O lengths is unreliable. The products' complex is the lowest oxidised form that was found, which may lie further steps beyond the last saddle. In our own tests, three new searches in place of the one, with an earlier and less thorough way of following them up, moved 102 barriers by 4 kJ/mol (6%) on average, 13 of them by over 10, and by at most 26. Converging and vibrating the structures again in a triple-zeta basis on every atom moved 21 smaller cases' barriers by 1.2 kJ/mol (1.4%) on average, and by at most 4. The forces leave out the grid's response. Adding it, on a finer grid, moved 34 structures' free energies by 0.3 kJ/mol on average (0.4% of a typical barrier), and by at most 3.", "separate_reactants": {"about": "The zero of every level is the cluster alone at 1 mol/L, and the etchant together with its waters at 1 mol/L, each in the continuum. That leaves out the coming together of F⁻ and H₂O₂ from a dilute bath, whose free energy is −6 kJ/mol by ωB97M-V at 1 mol/L, from three waters round each. The etchant's waters are arranged as in a further search, for forms with fewer hydrogen bonds, whose softer vibrations lower the free energy. ", "cluster": {"centre": "Si1", "centre's_charge": 0.43, "centre's_neighbours": [{"atoms": "Si1–Ge2", "group": "GeH₃, which leaves", "length_ang": 2.39, "bond_order": 1.01, "charge": 0.23}, {"atoms": "Si1–H3", "group": "H", "length_ang": 1.486, "bond_order": 0.96, "charge": -0.13, "angle_from_the_leaving_atom": 110}, {"atoms": "Si1–H4", "group": "H", "length_ang": 1.486, "bond_order": 0.96, "charge": -0.13, "angle_from_the_leaving_atom": 110}, {"atoms": "Si1–H5", "group": "H", "length_ang": 1.486, "bond_order": 0.96, "charge": -0.13, "angle_from_the_leaving_atom": 110}], "highest_filled_eV": -10.049, "lowest_empty_eV": 1.314}, "etchant_with_its_waters": {"molecules": "H₂O₂ + F⁻ + 3 H₂O", "highest_filled_eV": -10.671, "imaginary_modes_counted_as_real_per_cm": ["10i"]}}, "mechanism": "oxidation in several steps", "lowest_path_found": [{"point": "the reactants' complex", "molecules": "GeSiH₆ + H₂O₂ + F⁻ + 3 H₂O", "free_energy_at_25_C_kJ_per_mol": {"ωB97M-V": 41.2, "PBE0-D3(BJ)": 37.9, "r²SCAN-D4": 37.0, "LC-ωPBE-D3(BJ)": 42.6, "ωB97M-V in C-PCM": 43.1}, "energy_without_thermal_terms_by_ωB97M-V_kJ_per_mol": -26.2, "centre": "Si1", "centre's_charge": 0.42, "centre's_neighbours": [{"atoms": "Si1–Ge2", "group": "GeH₃, which leaves", "length_ang": 2.388, "bond_order": 1.01, "charge": 0.22}, {"atoms": "Si1–H9", "group": "H", "length_ang": 1.487, "bond_order": 0.96, "charge": -0.13, "angle_from_the_leaving_atom": 110}, {"atoms": "Si1–H10", "group": "H", "length_ang": 1.487, "bond_order": 0.96, "charge": -0.13, "angle_from_the_leaving_atom": 110}, {"atoms": "Si1–H11", "group": "H", "length_ang": 1.482, "bond_order": 0.96, "charge": -0.13, "angle_from_the_leaving_atom": 112}], "imaginary_modes_counted_as_real_per_cm": ["16i"]}, {"point": "saddle 1", "what": "Between the two ends of its descents, Si1–O3 forms, H15 moves from O3 to O7 and H19 moves from O7 to F5.", "unstable_mode_per_cm": "158i", "that_mode_mostly_changes": ["O3–H15", "O7–H19", "Si1–O3", "F5–H19"], "free_energy_at_25_C_kJ_per_mol": {"ωB97M-V": 93.1, "PBE0-D3(BJ)": 86.7, "r²SCAN-D4": 76.8, "LC-ωPBE-D3(BJ)": 98.4, "ωB97M-V in C-PCM": 83.2}, "energy_without_thermal_terms_by_ωB97M-V_kJ_per_mol": 27.7, "centre": "Si1", "centre's_charge": 0.5, "centre's_neighbours": [{"atoms": "Si1–Ge2", "group": "GeH₃, which leaves", "length_ang": 2.389, "bond_order": 0.99, "charge": 0.2}, {"atoms": "Si1–O3", "group": "O(O)", "length_ang": 2.26, "bond_order": 0.18, "charge": -0.5, "hydrogen_bonds_accepted": 2, "angle_from_the_leaving_atom": 88}, {"atoms": "Si1–H9", "group": "H", "length_ang": 1.487, "bond_order": 0.93, "charge": -0.16, "angle_from_the_leaving_atom": 117}, {"atoms": "Si1–H10", "group": "H", "length_ang": 1.484, "bond_order": 0.94, "charge": -0.16, "angle_from_the_leaving_atom": 117}, {"atoms": "Si1–H11", "group": "H", "length_ang": 1.527, "bond_order": 0.85, "charge": -0.23, "angle_from_the_leaving_atom": 97}], "other_changing_bonds": [{"atoms": "O3–H15", "length_ang": 1.408, "bond_order": 0.27}, {"atoms": "F5–H19", "length_ang": 1.098, "bond_order": 0.45}, {"atoms": "O7–H15", "length_ang": 1.074, "bond_order": 0.58}, {"atoms": "O7–H19", "length_ang": 1.261, "bond_order": 0.38}]}, {"point": "intermediate 1", "what": "an adduct", "molecules": "GeSiH₇O₂⁻ + HF + 3 H₂O", "free_energy_at_25_C_kJ_per_mol": {"ωB97M-V": 87.3, "PBE0-D3(BJ)": 81.7, "r²SCAN-D4": 73.1, "LC-ωPBE-D3(BJ)": 99.3, "ωB97M-V in C-PCM": 72.5}, "energy_without_thermal_terms_by_ωB97M-V_kJ_per_mol": 18.9, "centre": "Si1", "centre's_charge": 0.67, "centre's_neighbours": [{"atoms": "Si1–Ge2", "group": "GeH₃, which leaves", "length_ang": 2.526, "bond_order": 0.77, "charge": 0.02}, {"atoms": "Si1–O3", "group": "O(O)", "length_ang": 1.913, "bond_order": 0.36, "charge": -0.51, "hydrogen_bonds_accepted": 2, "angle_from_the_leaving_atom": 175}, {"atoms": "Si1–H9", "group": "H", "length_ang": 1.49, "bond_order": 0.9, "charge": -0.19, "angle_from_the_leaving_atom": 93}, {"atoms": "Si1–H10", "group": "H", "length_ang": 1.49, "bond_order": 0.9, "charge": -0.19, "angle_from_the_leaving_atom": 93}, {"atoms": "Si1–H11", "group": "H", "length_ang": 1.494, "bond_order": 0.88, "charge": -0.19, "angle_from_the_leaving_atom": 92}]}, {"point": "saddle 2", "what": "Between the two ends of its descents, Ge2–O3 forms, Si1–Ge2 breaks, O3–O4 breaks and H22 moves from F5 to O4.", "unstable_mode_per_cm": "566i", "that_mode_mostly_changes": ["O3–O4", "O4–H22", "F5–H22", "Ge2–O3"], "free_energy_at_25_C_kJ_per_mol": {"ωB97M-V": 119.9, "PBE0-D3(BJ)": 105.8, "r²SCAN-D4": 74.0, "LC-ωPBE-D3(BJ)": 146.2, "ωB97M-V in C-PCM": 105.5}, "energy_without_thermal_terms_by_ωB97M-V_kJ_per_mol": 54.5, "centre": "Si1", "centre's_charge": 0.68, "centre's_neighbours": [{"atoms": "Si1–Ge2", "group": "GeH₃, which leaves", "length_ang": 2.508, "bond_order": 0.71, "charge": 0.15}, {"atoms": "Si1–O3", "group": "O(O)", "length_ang": 1.801, "bond_order": 0.46, "charge": -0.57, "hydrogen_bonds_accepted": 1, "angle_from_the_leaving_atom": 73}, {"atoms": "Si1–H9", "group": "H", "length_ang": 1.543, "bond_order": 0.79, "charge": -0.26, "angle_from_the_leaving_atom": 84}, {"atoms": "Si1–H10", "group": "H", "length_ang": 1.497, "bond_order": 0.9, "charge": -0.2, "angle_from_the_leaving_atom": 126}, {"atoms": "Si1–H11", "group": "H", "length_ang": 1.496, "bond_order": 0.91, "charge": -0.19, "angle_from_the_leaving_atom": 122}], "other_changing_bonds": [{"atoms": "Ge2–O3", "length_ang": 2.62, "bond_order": 0.17}, {"atoms": "O3–O4", "length_ang": 1.629, "bond_order": 0.79}, {"atoms": "O4–H22", "length_ang": 1.275, "bond_order": 0.36}, {"atoms": "F5–H22", "length_ang": 1.087, "bond_order": 0.47}]}, {"point": "the products' complex", "molecules": "GeSiH₆O + F⁻ + 4 H₂O", "free_energy_at_25_C_kJ_per_mol": {"ωB97M-V": -384.4, "PBE0-D3(BJ)": -365.6, "r²SCAN-D4": -377.7, "LC-ωPBE-D3(BJ)": -374.7, "ωB97M-V in C-PCM": -379.5}, "energy_without_thermal_terms_by_ωB97M-V_kJ_per_mol": -459.2, "centre": "Si1", "centre's_charge": 1.01, "centre's_neighbours": [{"atoms": "Si1–Ge2", "group": "GeH₃(O), which leaves", "length_ang": 3.181, "bond_order": 0, "charge": 0.81}, {"atoms": "Si1–O4", "group": "O(Ge)", "length_ang": 1.654, "bond_order": 0.75, "charge": -0.96, "hydrogen_bonds_accepted": 2}, {"atoms": "Si1–H9", "group": "H", "length_ang": 1.481, "bond_order": 0.93, "charge": -0.16}, {"atoms": "Si1–H10", "group": "H", "length_ang": 1.485, "bond_order": 0.91, "charge": -0.18}, {"atoms": "Si1–H11", "group": "H", "length_ang": 1.485, "bond_order": 0.91, "charge": -0.18}], "imaginary_modes_counted_as_real_per_cm": ["17i"]}], "barrier": {"at_25_C_kJ_per_mol": {"ωB97M-V": 119.9, "PBE0-D3(BJ)": 105.8, "r²SCAN-D4": 76.8, "LC-ωPBE-D3(BJ)": 146.2, "ωB97M-V in C-PCM": 105.5}, "range_over_the_methods_kJ_per_mol": 69.4, "that_range_as_percent_of_ωB97M-V's_barrier": 58, "by_ωB97M-V_it_runs": "from the separate reactants to saddle 2", "its_parts_by_ωB97M-V_kJ_per_mol": {"energy_in_a_vacuum": 3.2, "the_continuum": 51.3, "zero_point_energy": 3.1, "thermal_enthalpy": -6.8, "minus_T_times_entropy": 69.1}, "the_same_rise_by_the_structures'_B3LYP-D4_kJ_per_mol": 111.7}, "rates": [{"celsius": 25, "barrier_by_ωB97M-V_kJ_per_mol": 119.9, "log10_of_the_rate_per_second_with_1_mol_per_L_of_etchant_with_its_parts_together": {"ωB97M-V": -8.2, "PBE0-D3(BJ)": -5.7, "r²SCAN-D4": -0.7, "LC-ωPBE-D3(BJ)": -12.8, "ωB97M-V in C-PCM": -5.7}}, {"celsius": 80, "barrier_by_ωB97M-V_kJ_per_mol": 132.0, "log10_of_the_rate_per_second_with_1_mol_per_L_of_etchant_with_its_parts_together": {"ωB97M-V": -6.7, "PBE0-D3(BJ)": -4.6, "r²SCAN-D4": -0.4, "LC-ωPBE-D3(BJ)": -10.6, "ωB97M-V in C-PCM": -4.5}}], "net_reaction": {"about": "That bond's reaction with the neutral reagent, between separate molecules in the continuum with no explicit water, each at 1 mol/L but for water, which is pure. The path's own products may differ from these, as by taking up water. Against eight measured equilibria, ωB97M-V's net reactions are 28 kJ/mol (109%) too favourable for the four in which HF replaces a borate's OH, and 6 (47%) off on average for the rest.", "smiles": "OO + [SiH3][GeH3] >> O + [SiH3][O][GeH3]", "free_energy_at_25_C_kJ_per_mol": {"ωB97M-V": -427.3, "PBE0-D3(BJ)": -405.8, "r²SCAN-D4": -416.5, "LC-ωPBE-D3(BJ)": -420.4, "CCSD(T)": -434.1, "ωB97M-V in C-PCM": -424.4}, "energy_without_thermal_terms_by_ωB97M-V_kJ_per_mol": -441.3}, "other_saddles_or_held_points": {"about": "These are the structures' own B3LYP-D4 energies, with no thermal terms, above the reactants' complex. None is on the paths above.", "list": [{"between": ["the reactants' complex", "an adduct"], "is_a_saddle": true, "energy_kJ_per_mol": 33.6, "changing_bonds_ang": ["Si–F 2.22"]}, {"between": ["an intermediate with the bond broken and a new group on the centre", "an intermediate with the bond broken and a new group on the centre"], "is_a_saddle": false, "energy_kJ_per_mol": 53.6, "changing_bonds_ang": ["Si–O 3.37"]}, {"between": ["the reactants' complex", "an intermediate with the bond broken and a new group on the centre"], "is_a_saddle": true, "energy_kJ_per_mol": 78.1, "changing_bonds_ang": ["Si–Ge 2.98"]}, {"between": ["the reactants' complex", "the products' complex"], "is_a_saddle": true, "energy_kJ_per_mol": 90.7, "changing_bonds_ang": ["Si–Ge 2.56", "Si–O 1.78", "Ge–O 2.58", "O–O 1.71", "O–H 1.40", "F–H 1.03"]}, {"between": ["the products' complex", "an intermediate with the bond broken and a new group on the centre"], "is_a_saddle": true, "energy_kJ_per_mol": 93.2, "changing_bonds_ang": ["Ge–O 2.90", "O–O 1.60"]}]}, "starts_in_the_search": 7955, "series": ["Si–GeH₃, with H or GeH₃ on the centre, in which what changes is the number of GeH₃ groups on the centre", "Si–GeH₃, with H or OH on the centre, in which what changes is the number of OH groups on the centre", "Si–GeH₃, with H or F on the centre, in which what changes is the number of F groups on the centre", "MH₃–M′H₃, in which what changes is the elements M and M′", "SiH₃–GeH₃ with each etchant"], "structures_ang": {"the separate cluster": ["Si -0.064 -1.006 -0.659", "Ge 0.063 0.990 0.649", "H -1.444 -1.201 -1.174", "H 0.865 -0.924 -1.816", "H 0.305 -2.189 0.162", "H -0.323 2.220 -0.197", "H 1.495 1.201 1.182", "H -0.896 0.911 1.854"], "the reactants' complex": ["Si 1.637 0.606 1.836", "Ge -0.611 1.383 2.047", "O -0.492 1.701 -2.458", "O 0.712 1.612 -1.664", "F -0.472 -2.079 -1.161", "O -2.082 -0.079 -1.254", "O -0.367 -2.613 1.390", "O 1.512 -0.878 -2.248", "H 1.986 -0.244 3.005", "H 2.567 1.766 1.812", "H 1.832 -0.186 0.599", "H -0.817 2.031 3.434", "H -0.950 2.435 0.973", "H -1.622 0.224 1.918", "H -1.122 1.090 -1.975", "H 1.073 0.713 -1.915", "H -2.298 0.148 -0.337", "H -1.481 -0.882 -1.191", "H -0.838 -1.880 1.813", "H -0.400 -2.402 0.417", "H 1.482 -1.070 -3.197", "H 0.750 -1.396 -1.846"], "saddle 1": ["Si 1.296 -0.227 2.062", "Ge -0.493 -1.758 2.463", "O 0.267 0.344 0.133", "O -0.992 1.042 0.349", "F -1.400 -0.505 -3.211", "O -1.115 2.049 -2.254", "O -0.374 -1.535 -1.353", "O 1.598 1.960 -1.501", "H 2.275 -0.582 1.001", "H 1.043 1.209 2.344", "H 2.123 -0.584 3.295", "H -1.612 -1.801 1.399", "H -1.175 -1.462 3.822", "H 0.067 -3.199 2.580", "H -0.088 -0.744 -0.686", "H -1.151 1.455 -0.535", "H -1.239 1.181 -2.695", "H -0.140 2.148 -2.176", "H -0.942 -1.009 -2.349", "H -1.012 -2.079 -0.865", "H 1.178 1.357 -0.818", "H 1.887 2.742 -1.008"], "intermediate 1": ["Si -0.713 -1.593 -0.040", "Ge -2.086 -3.689 0.279", "O 0.212 0.076 -0.169", "O 1.373 -0.027 -1.044", "F 0.726 3.903 -1.022", "O -0.984 2.217 -1.027", "O 2.683 2.178 -0.038", "O 1.235 1.132 2.122", "H 0.514 -2.234 0.510", "H -0.890 -1.623 -1.519", "H -1.624 -0.787 0.827", "H -2.245 -4.214 1.751", "H -3.583 -3.634 -0.193", "H -1.573 -4.978 -0.459", "H -0.563 1.352 -0.704", "H 1.915 0.749 -0.743", "H -0.020 3.186 -1.045", "H -1.304 2.042 -1.926", "H 2.311 1.959 0.845", "H 2.096 2.883 -0.380", "H 0.813 0.659 1.359", "H 1.707 0.444 2.616"], "saddle 2": ["Si -1.655 -1.711 -0.863", "Ge -0.553 -0.580 -2.812", "O -0.147 -0.943 -0.249", "O 0.172 -1.212 1.325", "F 2.470 -0.678 1.432", "O 2.677 1.926 0.722", "O -1.122 0.947 2.331", "O -0.021 1.868 0.013", "H -2.746 -2.085 -1.888", "H -2.570 -1.054 0.123", "H -1.302 -3.106 -0.456", "H 0.798 0.178 -2.815", "H -1.604 0.412 -3.385", "H -0.417 -1.703 -3.879", "H 0.928 1.997 0.241", "H -0.329 -0.461 1.756", "H 2.863 2.442 1.521", "H 2.676 0.987 1.021", "H -0.766 1.480 1.576", "H -0.692 1.305 3.123", "H -0.073 0.914 -0.221", "H 1.411 -0.922 1.385"], "the products' complex": ["Si -0.881 0.680 -2.936", "Ge 0.386 2.025 -0.347", "O -1.550 -1.095 0.457", "O -0.229 0.659 -1.416", "F 0.527 -2.521 1.163", "O 1.639 -1.540 -1.007", "O -1.200 0.383 2.825", "O 1.342 -0.848 2.945", "H -1.112 -0.727 -3.336", "H 0.050 1.332 -3.891", "H -2.168 1.422 -2.943", "H 1.159 2.969 -1.280", "H -0.862 2.679 0.259", "H 1.270 1.317 0.680", "H -0.793 -1.687 0.720", "H 1.045 -0.788 -1.188", "H 1.255 -1.949 -0.187", "H -1.451 -0.064 1.986", "H -0.291 0.041 2.978", "H -1.164 -0.511 -0.224", "H 1.064 -1.515 2.248", "H 1.964 -0.260 2.492"]}, "run_times": ["search by a learned potential (OrbMol-v2) plus a model of solvation, 2 runs (14 to 22 atoms): 355 to 949 s each on 16 vCPUs (AMD EPYC, Intel Xeon).", "convergence of saddles, with the descents to their ends, by B3LYP-D4 in C-PCM water, in PySCF, 8 runs (22 atoms): 278 to 812 s each on 8 vCPUs (AMD EPYC, Intel Xeon).", "relaxation of the lowest candidates by B3LYP-D4 in C-PCM water, in PySCF, 3 runs (22 atoms): 319 to 400 s each on 8 vCPUs (AMD EPYC, Intel Xeon).", "vibrations by B3LYP-D4 in C-PCM water, in PySCF, 5 runs (22 atoms): 394 to 705 s each on 16 vCPUs (AMD EPYC, Intel Xeon).", "def2-TZVPD single points in PySCF, in four functionals in SMD water, and in ωB97M-V also in C-PCM and a vacuum, 13 runs (3 to 22 atoms): 18 to 802 s each on 4 vCPUs (AMD EPYC, Intel Xeon).", "search by a learned potential (OrbMol-v2) plus a model of solvation, 4 runs (3 to 9 atoms): 10 to 168 s each on 4 vCPUs (AMD EPYC).", "relaxation of the lowest candidates by B3LYP-D4 in C-PCM water, in PySCF, 5 runs (3 to 14 atoms): 14 to 152 s each on 4 vCPUs (AMD EPYC).", "vibrations by B3LYP-D4 in C-PCM water, in PySCF, 5 runs (3 to 14 atoms): 7 to 247 s each on 4 vCPUs (AMD EPYC)."]}